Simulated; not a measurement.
{"formula": "KLuW2O8", "space_group": "C2/c", "property": "sound speeds, the Debye temperature, and rough estimates of the thermal conductivity", "method": {"name": "Christoffel's equation for sound, starting from the crystal as relaxed in PBEsol", "program": "dft", "in_general": "The elastic constants, from strained cells in the ground state's own method, give the speeds and the Debye temperature. Cahill's model gives the conductivity of a glass, and Slack's formula a rough one for the crystal, with no scattering calculated and the anharmonicity guessed from Poisson's ratio. In our test on 51 measured crystals, with r²SCAN's elastic constants, Slack's was typically off by a factor of 2.6, either way. The ground state's own program gives the stresses. Our own scripts fit the elastic constants to them, and apply the published formulas."}, "caution": "Some of these results are doubtful; see the notes after them.", "structure": {"cell": {"a": 10.63, "b": 10.245, "c": 7.441, "beta": 130.91}, "sites": [["K", "4e", 0, 0.2035, 0.25], ["Lu", "4e", 0, 0.7727, 0.25], ["W", "8f", 0.1982, 0.5002, 0.2342], ["O", "8f", 0.0207, 0.3898, 0.9668], ["O", "8f", 0.1263, 0.0875, 0.6885], ["O", "8f", 0.1923, 0.4259, 0.4478], ["O", "8f", 0.218, 0.1576, 0.1189]], "relaxed_in": "PBEsol", "starting_structure": "a measured one from the Crystallography Open Database"}, "values": {"longitudinal_sound_speed_of_a_polycrystal_in_km/s": null, "shear_sound_speed_of_a_polycrystal_in_km/s": null, "Debye_mean_of_the_sound_speeds_in_km/s": null, "highest_sound_speed_in_any_direction_in_km/s": null, "lowest_sound_speed_in_any_direction_in_km/s": null, "acoustic_impedance_of_a_polycrystal_in_MRayl": null, "Debye_temperature_from_the_elastic_constants_in_K": null, "least_lattice_thermal_conductivity_at_300_K_by_Cahill's_model_in_W/(m_K)": null, "lattice_thermal_conductivity_at_300_K_by_Slack's_formula_in_W/(m_K)": null}, "notes_on_the_results": {"notes": ["Sound, from the elastic constants by the DFT code's PBEsol: there are no speeds to give.", "Elastic constants in GPa (atoms relaxed under strains of about 1%, x along a and y in the plane of a and b): C₁₁ = 126, C₁₂ = 51.2, C₁₃ = 77.0, C₂₂ = 172, C₂₃ = 85.2, C₃₃ = 190, C₄₄ = 61.2, C₅₅ = 64.9, C₆₆ = 7.0, C₁₅ = −14.4, C₂₅ = 8.6, C₃₅ = 9.5, C₄₆ = −21.8.", "No moduli are given, since a strain in the proportions ε₄ = 0.4, ε₆ = 1 costs too little to tell whether the crystal is mechanically stable."]}, "run_times": {"this_calculation": ["PBEsol relaxation in a fixed cell for the elastic constants, 9 runs (24 atoms, 60 k-points): from 12 s to 31 s (both of those: 6 steps) on 16 vCPUs, summing to 3.0 min."]}}